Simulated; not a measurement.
{"formula": "Rh6Sn5B2", "space_group": "P-62m", "property": "Bader charges", "method": {"name": "r²SCAN, with Bader's analysis of the density", "program": "our DFT code", "known_error": "In our tests on over 100 crystals, our DFT code's and VASP's mean charges of an element differed by 0.01 e in the median, and by about 0.3 e at most, in perchlorates, where our DFT code's match a calculation with all the electrons."}, "notes": ["Sites are numbered by element in the order of the structure's list, and are given only where an element's atoms differ by 0.05 e or more.", "A Bader charge is not an oxidation state: in a salt it's usually smaller, and in an alloy it also counts how the atoms share the space.", "Our own script averages the atoms' charges, and gives any maximum of the density on a bond between two like atoms of a non-metal or metalloid to those atoms.", "Electrons between the atoms, as in an electride, count as an atom's unless the density has a maximum there.", "The values leave out spin–orbit coupling."], "structure": {"cell": {"a": 6.603, "c": 5.582}, "sites": [["Rh", "6i", 0.2523, 0, 0.2471], ["Sn", "2c", "1/3", "2/3", 0], ["Sn", "3g", 0.5971, 0, 0.5], ["B", "1a", 0, 0, 0], ["B", "1b", 0, 0, 0.5]], "relaxed_in": "r²SCAN", "starting_structure": "a measured one from the Crystallography Open Database"}, "values": {"mean_charges_e": {"Rh": -0.58, "Sn": 0.66, "B": 0.09}, "charges_of_unlike_sites_e": {"Sn1": 0.56, "Sn2": 0.72}, "mean_basin_volumes_Å3": {"Rh": 17.1, "Sn": 18.8, "B": 6.9}}, "ground_state": {"method": "r²SCAN", "program": "our DFT code", "energy_above_hull_meV_per_atom": 0, "magnetic_order": "none"}, "run_times": {"this_property": ["Our DFT code, r²SCAN single point with Bader charges (13 atoms, 576 k-points): 38 s on 4 vCPUs (AMD EPYC)."]}}